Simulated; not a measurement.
{"material": "amorphous SiO₂/largely crystalline HfO₂ with an oxide layer of 75% B and 25% Li", "family": "dipole layers between amorphous silica and largely crystalline hafnia", "design": {"dopant": "Li", "codopant": "B", "share": 75}, "added_cations_1e14_per_cm2": {"B": 5.44, "Li": 1.81}, "method": "Learned potentials made this structure. NEP89 quenched the two films, and PET-MAD relaxed them, and then, with every mass set to 25 u, melted the middle of the stack at 5000 K, held it at 3200 K for 4.5 ps, cooled it to 1400 K in 9 ps and then to 100 K, and relaxed it. r²SCAN at 500 eV (PAW, Γ point, dipole correction) then relaxed it for up to 12 steps, towards 0.12 eV/Å. Atoms tagged 0 stayed where the potentials put them, and those tagged 2 moved as one body. The undoped stacks' and crystalline oxides' values were calculated beforehand in the DFT code, with the same PAW files. A threshold shift is the vacuum step of a blank, which is the same stack with a layer of HfO₂, less this stack's.", "check_against_measurements": "This method missed its check: for six elements, differences between mean shifts were 0.32 V off, where 0.25 was allowed and predicting no change gives 0.44. That supports a large change's direction, and not its size. The other quantities are unchecked. No measured shift was compared for B. No measured shift was compared for Li.", "limits": "There is no silicon channel, gate metal or fixed charge, and the layer was put at the interface by hand. The potentials have no explicit long-range electrostatics. PET-MAD's energies favour large dipoles more than r²SCAN's do, so it probably exaggerates differences between layers. The slab's free faces can set its gap. The melt's height is fixed by an assumed volume for each oxide, which the added thickness mostly repeats.", "note": "This is one small glass. Its step scatters from glass to glass by 0.6 to 1.2 V, depending on the layer, so only the mean of many is a prediction. A state's shares are as the DFT code divides it among the atoms, and another division would give other shares.", "zero_of_the_shifts": "The blank only adds HfO₂ to HfO₂, which should shift nothing, yet its vacuum step lies 0.26 ± 0.05 V from that of the stack with no layer, for an unknown cause. So the zero of these shifts is unsure by about that much, and those from the blank were mostly more negative than the measured ones.", "threshold_shift_of_all_cells_V": {"mean": -0.619, "standard_error": 0.096, "cells": 128, "mean_from_the_stack_with_no_layer": -0.355}, "r2SCAN": {"vacuum_step_hafnia_less_silica_eV": -1.301, "slab_gap_eV": 3.925, "highest_filled_state_shares": {"Si": 0.07, "O": 0.93, "Hf": 0.0, "B": 0.0, "Li": 0.0}, "lowest_empty_state_shares": {"Si": 0.0, "O": 0.45, "Hf": 0.54, "B": 0.0, "Li": 0.0}, "threshold_shift_V": -0.239, "largest_force_left_eV_per_angstrom": 0.058, "dopants": {"B": {"effective_coordination_number": 2.98, "oxygen_bond_angstrom": 1.374, "share_of_its_oxygens_on_Si": 0.33, "share_of_its_oxygens_on_Hf": 0.72}, "Li": {"effective_coordination_number": 3.12, "oxygen_bond_angstrom": 1.924, "share_of_its_oxygens_on_Si": 0.0, "share_of_its_oxygens_on_Hf": 1.0}}, "Si_O_Si_bridges": 42, "oxygens_on_one_Si": 11, "O_O_bonds": 0}, "structure_from_the_learned_potentials": {"cell_angstrom": [10.5, 10.5, 29.0], "elements": "Si O Si O O O O Si Si Si O Si Si O O O O O Si O O O Si Si O O Si O O Si Si O Si O O O O O Si O O Si O O O O O Si Si O O O O Si Si O O O O O O Si Si O O O O Si O Si O O O Hf Hf O Hf Hf O Hf Hf O O O O O O O O O Hf Hf Hf O O O O O O O Hf Hf Hf Hf O O O O Hf O O O Hf O O Hf O O O O O Hf O O O O O Hf O O O O Hf O Hf Hf Hf Hf O O O O O Hf O O B B O B O O B Li O O O O B B Li O", "tags": "111110010000110110011101010101100001001110000101001011000001110010111011222111211211211111222111121211121212111112122212112122121112111112111221111111111111111111", "positions_angstrom": [[6.364, 7.037, 9.779], [3.906, 5.626, 15.865], [1.014, 3.818, 10.866], [3.344, 0.574, 12.539], [7.31, 0.493, 10.172], [4.228, 0.771, 6.25], [3.615, 0.023, 8.604], [0.62, 6.726, 10.214], [8.544, 1.323, 6.366], [1.654, 8.799, 6.87], [7.317, 7.693, 6.347], [6.32, 3.353, 6.402], [9.09, 4.037, 12.493], [8.465, 3.907, 8.868], [10.498, 6.438, 8.791], [6.608, 6.279, 11.17], [10.082, 3.31, 11.424], [3.289, 8.769, 6.701], [4.272, 9.977, 7.219], [6.702, 8.565, 10.106], [0.622, 9.06, 12.282], [8.714, 5.511, 11.918], [1.027, 1.058, 6.081], [7.098, 3.279, 9.041], [3.034, 5.487, 8.267], [5.499, 1.843, 12.228], [7.544, 6.204, 6.989], [9.948, 7.687, 10.727], [8.376, 9.32, 8.23], [4.914, 0.558, 12.966], [6.208, 3.196, 11.909], [3.107, 3.1, 7.376], [0.102, 6.146, 7.211], [7.594, 2.522, 5.817], [7.888, 10.376, 5.95], [0.528, 2.823, 16.673], [9.104, 5.886, 6.682], [1.35, 9.315, 8.412], [2.047, 1.29, 11.877], [9.804, 10.325, 10.128], [2.194, 7.25, 10.116], [2.081, 4.222, 7.911], [1.308, 1.248, 7.686], [0.946, 4.78, 6.904], [2.177, 1.953, 5.303], [2.136, 2.929, 11.665], [8.712, 1.345, 8.01], [6.971, 9.712, 11.197], [7.343, 9.203, 6.95], [6.665, 4.953, 6.409], [5.27, 0.59, 14.535], [1.139, 9.95, 5.823], [5.729, 9.85, 12.2], [3.439, 6.276, 9.636], [8.544, 0.18, 9.134], [5.803, 9.532, 7.342], [6.145, 2.661, 7.88], [0.892, 7.412, 6.561], [7.179, 6.339, 8.568], [7.69, 3.194, 12.507], [1.348, 3.714, 9.286], [0.437, 0.582, 14.446], [2.012, 0.276, 8.798], [4.918, 3.121, 5.565], [0.938, 5.442, 11.208], [10.025, 1.533, 5.721], [1.827, 0.722, 10.347], [9.823, 9.182, 11.307], [6.163, 3.383, 10.311], [3.613, 2.255, 6.076], [4.793, 7.077, 9.358], [8.356, 9.36, 12.01], [1.898, 9.756, 21.848], [8.904, 8.085, 22.979], [0.165, 5.648, 21.37], [0.596, 6.031, 19.305], [8.964, 2.718, 20.794], [9.332, 3.087, 15.686], [8.914, 4.659, 21.876], [5.613, 5.432, 14.636], [5.333, 7.704, 19.183], [7.155, 6.84, 23.106], [7.458, 2.966, 16.439], [7.212, 3.831, 20.291], [5.403, 1.693, 22.553], [1.839, 7.939, 17.145], [6.901, 9.101, 19.32], [5.549, 3.557, 14.891], [3.948, 6.069, 13.212], [9.081, 10.108, 18.387], [3.646, 0.358, 22.386], [7.147, 0.357, 22.397], [5.402, 8.094, 22.972], [3.546, 9.088, 19.623], [3.697, 3.605, 20.513], [0.823, 1.059, 12.915], [1.898, 2.843, 18.771], [3.657, 9.28, 23.689], [6.736, 7.992, 15.648], [8.905, 1.689, 22.569], [2.646, 7.308, 15.548], [2.307, 1.599, 17.114], [7.486, 0.647, 18.579], [3.665, 5.652, 21.369], [3.667, 6.388, 19.446], [1.904, 1.693, 22.551], [6.86, 6.128, 19.308], [1.894, 7.186, 21.172], [7.381, 4.206, 18.1], [4.101, 0.734, 16.866], [1.934, 5.14, 16.863], [6.798, 5.745, 16.457], [1.864, 2.779, 20.792], [5.415, 4.666, 21.866], [9.248, 4.58, 17.419], [0.144, 0.355, 22.396], [5.396, 7.185, 21.166], [3.655, 6.838, 23.109], [7.062, 6.157, 13.482], [0.15, 9.275, 23.697], [2.097, 0.174, 18.62], [5.329, 9.429, 15.974], [7.144, 9.278, 23.697], [3.87, 8.61, 14.887], [1.914, 4.663, 21.867], [0.155, 6.834, 23.115], [7.071, 1.241, 20.557], [7.17, 5.65, 21.368], [0.105, 3.812, 20.262], [3.743, 5.297, 10.911], [1.68, 0.822, 15.427], [5.404, 9.758, 21.837], [5.473, 2.149, 16.319], [0.216, 8.628, 19.536], [0.603, 4.302, 18.146], [8.792, 8.234, 19.083], [5.476, 2.815, 20.733], [1.901, 8.088, 22.977], [4.768, 8.185, 17.402], [5.81, 2.764, 18.409], [0.131, 1.322, 20.612], [8.908, 7.182, 21.171], [8.898, 9.752, 21.851], [1.895, 7.701, 19.107], [3.568, 0.914, 20.375], [8.326, 7.397, 17.358], [7.319, 7.074, 16.481], [0.72, 8.637, 13.603], [5.299, 4.4, 12.507], [7.484, 6.041, 12.217], [9.633, 4.087, 14.009], [0.198, 9.458, 14.537], [4.307, 5.294, 12.166], [0.266, 10.482, 19.16], [9.574, 1.314, 14.883], [8.597, 2.389, 18.793], [3.527, 3.311, 16.585], [6.607, 0.407, 16.839], [3.136, 4.621, 16.471], [3.104, 10.381, 19.495], [2.281, 6.692, 12.457], [1.379, 7.483, 13.93]]}, "structure_after_r2SCAN": {"cell_angstrom": [10.5, 10.5, 29.0], "elements": "Si O Si O O O O Si Si Si O Si Si O O O O O Si O O O Si Si O O Si O O Si Si O Si O O O O O Si O O Si O O O O O Si Si O O O O Si Si O O O O O O Si Si O O O O Si O Si O O O Hf Hf O Hf Hf O Hf Hf O O O O O O O O O Hf Hf Hf O O O O O O O Hf Hf Hf Hf O O O O Hf O O O Hf O O Hf O O O O O Hf O O O O O Hf O O O O Hf O Hf Hf Hf Hf O O O O O Hf O O B B O B O O B Li O O O O B B Li O", "tags": "111110010000110110011101010101100001001110000101001011000001110010111011222111211211211111222111121211121212111112122212112122121112111112111221111111111111111111", "positions_angstrom": [[6.314, 7.122, 9.713], [3.789, 5.884, 15.74], [0.948, 3.857, 10.846], [3.198, 0.611, 12.526], [7.307, 0.552, 10.149], [4.228, 0.771, 6.25], [3.615, 0.023, 8.604], [0.597, 6.75, 10.215], [8.544, 1.323, 6.366], [1.654, 8.799, 6.87], [7.317, 7.693, 6.347], [6.32, 3.353, 6.402], [8.96, 4.042, 12.372], [8.495, 3.904, 8.775], [10.498, 6.438, 8.791], [6.502, 6.465, 11.158], [9.99, 3.337, 11.331], [3.289, 8.769, 6.701], [4.272, 9.977, 7.219], [6.588, 8.673, 10.02], [0.509, 9.057, 12.337], [8.538, 5.475, 11.747], [1.027, 1.058, 6.081], [7.115, 3.328, 9.001], [3.034, 5.487, 8.267], [5.233, 2.007, 12.031], [7.544, 6.204, 6.989], [9.909, 7.696, 10.717], [8.376, 9.32, 8.23], [4.78, 0.708, 12.85], [6.116, 3.285, 11.829], [3.107, 3.1, 7.376], [0.102, 6.146, 7.211], [7.594, 2.522, 5.817], [7.888, 10.376, 5.95], [0.353, 3.179, 16.523], [9.104, 5.886, 6.682], [1.35, 9.315, 8.412], [1.918, 1.333, 11.848], [9.779, 10.319, 10.145], [2.164, 7.279, 10.098], [2.081, 4.222, 7.911], [1.308, 1.248, 7.686], [0.946, 4.78, 6.904], [2.177, 1.953, 5.303], [2.036, 2.967, 11.678], [8.712, 1.345, 8.01], [6.897, 9.778, 11.148], [7.343, 9.203, 6.95], [6.665, 4.953, 6.409], [5.148, 0.85, 14.412], [1.139, 9.95, 5.823], [5.664, 10.01, 12.149], [3.41, 6.323, 9.598], [8.544, 0.18, 9.134], [5.803, 9.532, 7.342], [6.145, 2.661, 7.88], [0.892, 7.412, 6.561], [7.179, 6.339, 8.568], [7.589, 3.14, 12.453], [1.339, 3.734, 9.282], [0.236, 0.726, 14.38], [2.012, 0.276, 8.798], [4.918, 3.121, 5.565], [0.891, 5.471, 11.218], [10.025, 1.533, 5.721], [1.772, 0.756, 10.32], [9.747, 9.177, 11.323], [6.18, 3.568, 10.247], [3.613, 2.255, 6.076], [4.752, 7.128, 9.269], [8.252, 9.34, 11.968], [1.597, 10.142, 21.706], [8.603, 8.471, 22.837], [-0.136, 6.034, 21.228], [0.321, 6.416, 19.159], [8.672, 3.101, 20.659], [9.136, 3.275, 15.57], [8.612, 5.045, 21.734], [5.508, 5.69, 14.513], [4.998, 8.052, 19.034], [6.854, 7.226, 22.964], [7.253, 3.194, 16.331], [6.917, 4.219, 20.132], [5.101, 2.079, 22.411], [1.462, 8.324, 17.072], [6.541, 9.48, 19.135], [5.36, 3.83, 14.802], [3.962, 6.27, 13.054], [8.758, 10.484, 18.281], [3.344, 0.744, 22.244], [6.845, 0.743, 22.255], [5.1, 8.48, 22.83], [3.301, 9.473, 19.487], [3.406, 3.986, 20.378], [0.645, 1.099, 12.828], [1.634, 3.21, 18.643], [3.355, 9.666, 23.547], [6.42, 8.211, 15.564], [8.604, 2.075, 22.427], [2.603, 7.654, 15.71], [2.069, 1.924, 16.996], [7.163, 1.016, 18.456], [3.364, 6.038, 21.227], [3.356, 6.767, 19.317], [1.602, 2.079, 22.409], [6.58, 6.56, 19.184], [1.592, 7.572, 21.03], [7.162, 4.494, 17.933], [3.848, 1.007, 16.739], [1.815, 5.504, 16.786], [6.631, 5.998, 16.373], [1.567, 3.166, 20.657], [5.114, 5.052, 21.724], [9.023, 4.863, 17.278], [-0.158, 0.741, 22.254], [5.094, 7.571, 21.024], [3.353, 7.224, 22.967], [7.081, 6.296, 13.439], [-0.151, 9.661, 23.555], [1.798, 0.516, 18.513], [5.064, 9.72, 15.851], [6.843, 9.664, 23.555], [3.641, 8.977, 14.726], [1.613, 5.049, 21.725], [-0.146, 7.22, 22.973], [6.774, 1.625, 20.431], [6.868, 6.036, 21.226], [-0.187, 4.199, 20.11], [3.736, 5.315, 10.832], [1.459, 1.088, 15.345], [5.102, 10.144, 21.695], [5.242, 2.415, 16.18], [-0.133, 9.024, 19.46], [0.386, 4.684, 17.998], [8.455, 8.609, 18.962], [5.183, 3.194, 20.594], [1.599, 8.474, 22.835], [4.301, 8.386, 17.193], [5.577, 3.026, 18.271], [-0.164, 1.707, 20.476], [8.606, 7.568, 21.029], [8.597, 10.138, 21.709], [1.548, 8.147, 19.012], [3.282, 1.297, 20.233], [8.094, 7.736, 17.234], [7.094, 7.346, 16.387], [0.61, 8.738, 13.688], [5.316, 4.555, 12.438], [7.403, 6.13, 12.148], [9.499, 4.201, 13.88], [0.028, 9.611, 14.547], [4.312, 5.426, 12.062], [-0.068, 10.878, 19.027], [9.38, 1.487, 14.813], [8.338, 2.735, 18.68], [3.306, 3.596, 16.455], [6.343, 0.679, 16.71], [2.979, 4.922, 16.346], [2.829, 10.759, 19.372], [2.202, 6.835, 12.599], [1.315, 7.638, 14.081]]}, "run_times": ["melt and quench of 2 cells with the learned potential PET-MAD, 64 runs (162 atoms): 2,270 to 5,914 s each on 4 vCPUs (AMD EPYC, Intel Xeon).", "r²SCAN relaxation, 128 runs (162 atoms): 100 to 643 s each on 16 vCPUs (AMD EPYC, Intel Xeon).", "HSE06 single point, 4 runs (162 atoms): 391 to 588 s each on 16 vCPUs (AMD EPYC)."]}